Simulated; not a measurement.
{"formula": "Ag3HfF7", "space_group": "Cm", "property": "point defect", "of": {"defect": "F vacancy", "site": ["F", "4b", 0.364, 0.1878, 0.8619]}, "method": {"name": "DD-RSH-CAM supercell at one k-point, with the atoms held where r²SCAN left them after a search in PBEsol, and corrected for its size", "program": "VASP 6.6.1, with our DFT code for the band gap and the permittivities, and pydefect 0.10.1 for the correction", "known_error": "Seven anion vacancies' levels were 0.2 eV from measured ones on average."}, "notes": ["Charges from +1 to −1 were calculated, in a supercell of 55 atoms whose images lie 9.6 Å apart. There, at one mean-value k-point, away from Γ, VASP relaxed ten defect structures with PBEsol, and then, with r²SCAN, the best at each charge that the defect held. A relaxation stops, often at its first step in the second functional, once it is predicted to gain under 4 meV more in the first or 8 meV in the second, and that gain is counted. One that runs out of steps may have up to 50 meV left. The size correction (after Kumagai and Oba) uses a static permittivity of 7 to 35 by axis. Of three sites it is on the one that is lowest at a charge of +1, by 0.01 and 0.24 eV in PBEsol. Its other charges were started only there, and on another site its levels may differ. Of the five sites that F has, only three were calculated.", "Only the nearest neighbours are listed, so longer bonds may be left out.", "The remaining notes are on the crystal's structure and ground state.", "r²SCAN puts Cu's and Ag's filled d levels too high, so such a compound's gap is typically 1 to 2 eV too narrow, and can close."], "caution": "Some of these results are doubtful; see the notes after them.", "structure": {"cell": {"a": 7.723, "b": 7.587, "c": 6.26, "beta": 119.99}, "sites": [["Ag", "2a", 0, 0, 0], ["Ag", "4b", 0.0086, 0.2142, 0.6043], ["Hf", "2a", 0.5547, 0, 0.1056], ["F", "2a", 0.3402, 0, 0.2049], ["F", "2a", 0.6288, 0, 0.8291], ["F", "2a", 0.8664, 0, 0.2779], ["F", "4b", 0.1432, 0.2883, 0.3343], ["F", "4b", 0.364, 0.1878, 0.8619]], "relaxed_in": "r²SCAN", "starting_structure": "a calculated one from the Alexandria database"}, "values": {"host_band_gap_eV": 6.26, "stable_charges": null, "transition_levels": [{"charges": "+1/-1", "above_valence_band_eV": null, "below_conduction_band_eV": null}]}, "ground_state": {"method": "r²SCAN", "program": "our DFT code", "energy_above_hull_meV_per_atom": 14, "magnetic_order": "none"}, "notes_on_the_results": {"notes": ["VASP then ran DD-RSH-CAM on three of the defect's structures and on the perfect cell, with the atoms held. Those are the states that were stable in r²SCAN or might become so, and the hybrid hasn't tested any other charge. The valence-band top is the perfect cell's highest level, moved by r²SCAN's step from its k-point to the true top, and the gap of 6.3 eV is DD-RSH-CAM's by our DFT code. These values leave out spin–orbit coupling, which narrows the ground state's gap by 0.09 eV. DD-RSH-CAM's share of exact exchange falls from 100% at short range to 34% at long range, which is the inverse of the crystal's electronic permittivity, and is half way between at 0.3 Å. Where a band edge is made of d levels whose shell isn't full, DD-RSH-CAM's gap can be far too wide: by 1 to 3 eV in the monoxides from MnO to NiO (Liu et al., 2020, J. Phys.: Condens. Matter 32, 015502). In our tests it is 0.7 eV too wide in TiO₂, whose shell is empty, and in LiCoO₂, whose cobalt has no moment, it is 6.5 eV where HSE06 gives 4.2.", "The study in r²SCAN has these doubts. At a charge of −1, but for the move of the conduction-band bottom to HSE06's, electrons are bound hardly more deeply than in the perfect crystal, if at all, and may lie on the host. So that charge isn't counted. Whether a charge more negative than +1 is stable isn't known, since that turns on an energy that this method can't give. The hybrid ran only on its structures, so a level beside a charge of −1 isn't settled here either.", "As the Fermi level rises through the gap, the defect's charge seems to go from +1 to −1. (+1/−1) isn't settled, and came out 5.44 eV above the valence-band top and 0.82 eV below the conduction-band bottom. It takes more than one electron at once (negative U), and there the charge 0 lies 0.63 eV higher.", "Counting from the valence-band top, the study from r²SCAN's energies, in HSE06's gap of 3.5 eV, has (+1/−1) at 3.05 eV. That puts (+1/−1) 0.45 eV below HSE06's conduction-band bottom. Not all of that study's levels are settled.", "At a charge of +1, one F atom nearby moves 2.0 Å, to lie between two empty sites, and then has 1 Hf at 1.98 Å and 1 Ag at 2.38 Å. At a charge of −1, one Ag atom nearby moves 1.1 Å towards the site, and then has 3 F at 2.60 to 2.83 Å and 4 Ag at 2.79 to 3.01 Å, while one other Ag atom moves 0.6 Å towards the site.", "At a charge of −1 at least one starting structure didn't settle, or rearranged the whole cell, and is left out."]}, "run_times": {"this_property": ["Our DFT code, r²SCAN DFPT permittivity and Born charges with their ground state (11 atoms, 100 k-points, further k-points of its own for the field's response): 28 s on 16 vCPUs (AMD EPYC).", "Our DFT code, RPA@r²SCAN dielectric matrix at one q-point with its ground state (11 atoms, 4 k-points, 663 empty bands, 150 eV screening cutoff): 15 s on 16 vCPUs (AMD EPYC).", "Our DFT code, DD-RSH-CAM single point (11 atoms, 60 k-points): 64 s on 16 vCPUs (AMD EPYC).", "Our DFT code, DD-RSH-CAM's screened stand-in single point with band energies (11 atoms, 60 k-points, bands at 3 k-points): 94 s on 16 vCPUs (AMD EPYC).", "Our DFT code, r²SCAN single point (11 atoms, 60 k-points): 12 s on 4 vCPUs (AMD EPYC).", "Our DFT code, HSE06 single point with band energies (11 atoms, 60 k-points, bands at 3 k-points): 76 s on 16 vCPUs (AMD EPYC).", "Our DFT code, r²SCAN single point with band energies (11 atoms, 128 k-points, bands at 4 k-points): 19 s on 4 vCPUs (AMD EPYC).", "Our DFT code, r²SCAN DFPT Γ-point phonons, permittivity and Born charges with their ground state (11 atoms, 100 k-points, further k-points of its own for the field's response): 63 s on 16 vCPUs (AMD EPYC).", "pydefect, finite-size charge corrections, 11 runs: 2 to 3 s each on 4 vCPUs, summing to 26 s.", "Its runs, timed or not, include those on the perfect crystal, and the semilocal search for the defect's structures."]}}